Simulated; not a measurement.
{"formula": "V6NiRh5", "space_group": "Immm", "property": "altermagnetism and spin splitting", "method": {"name": "r²SCAN", "program": "dft", "known_error": "Its classing of a given order agreed with a second analysis for all 137 antiferromagnets in our tests, so it is as sure as the calculated order and structure."}, "notes": ["The remaining notes are on the crystal's structure and ground state.", "r²SCAN can give a metal moments that are too large, or that the real one lacks, and can choose the wrong order."], "caution": "The crystal's structure or ground state is in some doubt; see the notes after the results.", "structure": {"cell": {"a": 3.8, "b": 7.274, "c": 11.476}, "sites": [["V", "4g", 0, 0.2469, 0], ["V", "8l", 0, 0.2512, 0.338], ["Ni", "2b", 0, 0.5, 0.5], ["Rh", "2c", 0.5, 0.5, 0], ["Rh", "4i", 0, 0, 0.1601], ["Rh", "4j", 0.5, 0, 0.3305]], "relaxed_in": "r²SCAN", "starting_structure": "a calculated one from the Alexandria database"}, "values": {"is_altermagnet": false, "largest_spin_moment_within_a_sphere_μB": 0.9}, "ground_state": {"method": "r²SCAN", "program": "dft", "energy_above_hull_meV_per_atom": 35, "magnetic_order": "antiferromagnetic", "kind_of_order_is_decided_in_this_method": false}, "notes_on_the_results": {"notes": ["In the calculated order, spins are opposed in half of the V2–V2 pairs at 2.77 Å and in none at 3.62 Å. An element's sites are numbered as they come in the structure. The real crystal's pattern can be another.", "It isn't an altermagnet, since a translation takes one spin's atoms to the other's, which makes the two spins' bands the same at every k-point. None of the orders that were searched is one.", "The remaining notes are on the crystal's structure and ground state.", "The magnetic order is undecided, since the lowest states are too close to rank with confidence.", "In its magnetic order, a distortion shifts atoms by up to 0.02 Å, which is averaged out in the structure that is given."]}}